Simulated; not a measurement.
{"formula": "Ca3AgO4", "space_group": "Cmmm", "property": "magnetic ordering temperature, exchange couplings and magnons", "method": {"name": "r²SCAN fit to collinear orders' energies, with a classical Monte Carlo", "program": "The DFT code and UppASD 6.0.2", "known_error": "Our tests had too few crystals with such spins to give its error."}, "notes": ["The couplings are from the energies of collinear orders, with the relaxed crystal held. 16 runs were made, in cells of up to 32 atoms. The k-meshes have 48 to 108 points.", "The Curie–Weiss temperature is much rougher than an ordering temperature, and can have the wrong sign where couplings compete.", "With the same couplings, quantum spins S would have mean-field and Curie–Weiss temperatures (S + 1)/S times as large as these classical ones.", "The remaining notes are on the crystal's structure and ground state.", "r²SCAN can choose the wrong magnetic order, or give one to a crystal that really has none."], "caution": "Some of these results are doubtful; see the notes after them.", "structure": {"cell": {"a": 6.83, "b": 9.195, "c": 3.449}, "sites": [["Ag", "2a", 0, 0, 0], ["Ca", "2b", 0.5, 0, 0], ["Ca", "4f", 0.25, 0.25, 0.5], ["O", "4h", 0.2713, 0, 0.5], ["O", "4i", 0, 0.2413, 0]], "relaxed_in": "r²SCAN", "starting_structure": "a calculated one from the Alexandria database"}, "values": {"neel_temperature_K": null}, "ground_state": {"method": "r²SCAN", "program": "dft", "energy_above_hull_meV_per_atom": 68, "magnetic_order": "antiferromagnetic"}, "notes_on_the_results": {"notes": ["The fit is too poor for any of the figures below to be given as a value. Such a misfit comes from couplings of more than two spins, from orbitals that are filled differently in different orders, or from longer couplings than could be fitted.", "They are fitted to E = −Σ J e·e over pairs of unit vectors, so a positive J favours parallel spins. There are 5 couplings, out to 6.9 Å, which take in those of longer bonds. Of the couplings, 3 are too small to tell from none, and taken as none. The fit misses the energies by 1.6 meV per spin, where those energies span 16 meV per spin. The spins are Ag 1.0 μB, by the orders' net moments. Divalent silver is like divalent copper, for which KCuF₃ came out over four times too warm, and it has hardly been tested here.", "The chief couplings in meV, each with the first atom's number of such neighbours and how their spins lie: Ag–Ag +5.41 (2 at 3.45 Å, parallel), −2.25 (2 at 6.83 Å, opposed).", "All of one atom's couplings add up to: Ag +15.3 meV. In such a sum each counts as positive where it favours this order. In the model, parallel spins lie 4.5 meV per spin above this order, with the structure held.", "In the model this order is stable against every small turn, so no spiral, canting or other order lies lower.", "In a classical Monte Carlo (UppASD) it orders at 23 K, against 59 K in mean field. In one direction its order has next to no stiffness, since its layers or chains are hardly coupled or since couplings cancel, and a lone layer or chain of such spins never quite orders. So the Monte Carlo's figure is only an estimate: the temperature at which the order spreads across the finite sample that was simulated, or across one of its layers. Whether and where the real crystal orders would depend on its anisotropy and on quantum fluctuations, which are left out. The Curie–Weiss temperature is +24 K for these classical spins.", "Magnons, by UppASD's linear spin-wave theory without anisotropy: their band is 52 meV wide, and long waves travel at 9.3 km/s in the fastest direction. The long waves' speed in the slowest direction couldn't be settled.", "The remaining notes are on the crystal's structure and ground state.", "Another structure of this formula, one from OQMD in space group Pm-3m, lies 61 meV per atom below the crystal.", "Without a U, the gap in r²SCAN of a compound with moments on an open d shell can be several times too narrow."]}, "run_times": {"this_property": ["r²SCAN single point, 10 runs (spin-polarised): from 7 s (16 atoms, 80 k-points) to 25 s (16 atoms, 105 k-points) on 16 vCPUs, summing to 2.4 min.", "r²SCAN single point, 6 runs (16 atoms, 108 k-points, spin-polarised): 18 to 31 s each on 4 vCPUs (Intel Xeon), summing to 2.4 min.", "UppASD, classical Heisenberg Monte Carlo temperature scan with the model's ground state and spin waves (2 spins and 4 couplings per cell, supercells of some thousands of spins): 14 s on 16 vCPUs (Intel Xeon).", "Together these used 51 vCPU-minutes."]}}